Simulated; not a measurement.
{"formula": "Tl2MnSnTe4", "space_group": "I-42m", "property": "band gap", "method": {"name": "HSE06, without phonons or spin–orbit coupling, but for the values that name the coupling", "program": "dft", "known_error": "In our tests on 44 magnetic insulators of 3d metals, HSE06 missed the measured gap, mostly an edge of absorption, by 0.7 eV on average, and was usually too wide."}, "notes": ["Whether the gap is direct is judged in the zone of the magnetic cell, which is twice as large as the crystal's primitive cell and folds its bands.", "That is with the moments along c, and is only an estimate, since a magnet's band edges may be other states in the two methods.", "The remaining notes are on the crystal's structure and ground state.", "r²SCAN+rVV10 can choose the wrong magnetic order, or give one to a crystal that really has none."], "values": {"band_gap_eV": 0.91, "gap_type": "indirect", "least_direct_gap_eV": 0.94, "band_gap_with_spin_orbit_eV": 0.79}, "structure": {"cell": {"a": 8.52, "c": 7.067}, "sites": [["Tl", "4c", 0, 0.5, 0], ["Mn", "2a", 0, 0, 0], ["Sn", "2b", 0, 0, 0.5], ["Te", "8i", 0.1774, 0.1774, 0.2491]], "relaxed_in": "r²SCAN+rVV10", "starting_structure": "a measured one from the Crystallography Open Database"}, "ground_state": {"method": "r²SCAN+rVV10", "program": "dft", "energy_above_hull_meV_per_atom": 0, "band_gap_eV": 0.7, "band_gap_with_spin_orbit_eV": 0.58, "magnetic_order": "antiferromagnetic"}, "notes_on_the_results": {"notes": ["The gap with spin–orbit coupling is HSE06's, less the 0.12 eV that the coupling takes from the gap in r²SCAN+rVV10 on this structure.", "The coupling changes the ground state's gap, and its direct gaps on average, by so little that the bands are taken not to be inverted by it."]}, "run_times": {"this_property": ["HSE06 single point with band energies (16 atoms, 3×3×3 k-mesh, bands at 7 k-points, spin-polarised): 2.3 min on 16 vCPUs (AMD EPYC).", "PBEsol+U single point (16 atoms, 8 k-points, spin-polarised): 14 s on 4 vCPUs (AMD EPYC).", "HSE06 single point (16 atoms, 3×3×3 k-mesh, spin-polarised): 3.7 min on 16 vCPUs (AMD EPYC).", "Together these used 96 vCPU-minutes."]}}